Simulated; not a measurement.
{"molecule": "ScH(OiPr)2", "what": "The cross section and rate for the ionisation of hydridodiisopropoxoscandium by electrons, with its polarisability, in the gas", "formula": "C6H15O2Sc", "ligands": {"OiPr": "isopropoxo"}, "about": "Each species is calculated as one molecule in vacuum, in its lowest form found. Molecules are chosen to fill series, and some have never been made.", "series": ["The ions of MH(OiPr)2, in the gas", "The ions of Sc(OiPr)2X, in the gas", "The ions of ScHX2, in the gas"], "method": {"structure": "The lowest form found of the neutral, a singlet, from starts that the learned potential OrbMol-v2 proposed. It was relaxed in ωB97X-D3(BJ), in PySCF.", "cross_section": "The binary-encounter-Bethe (BEB) model of Kim and Rudd (Phys. Rev. A 50, 3954), a formula with no fitted constant, on the binding and kinetic energies of Hartree–Fock orbitals from PySCF 2.15.1. Those are in def2-TZVP. The level with the largest share (99%) of the orbital that ωB97X-D3(BJ)'s ion lacks is moved to ωB97M-V's vertical ionisation energy, as is any that lies above that, and the others keep Hartree–Fock's energies, which are often too deep. The rates depend strongly on those levels, so they're rougher than the peak. It's the total over all the ions that a collision gives, but leaves out excitation followed by autoionisation. Orbitals of like energies are listed together. Atoms beyond Ne have that basis uncontracted, and SBKJC core potentials, after Huo and Kim (Chem. Phys. Lett. 319, 576). Ionisation from those cores is left out.", "on_G₀W₀'s_levels": "The same sum, on ωB97X-D3(BJ)'s orbitals in that basis, with their binding energies from PySCF's G₀W₀ (density-fitted, by analytic continuation), and with no level moved. Each estimates a band of the photoelectron spectrum, without spin–orbit coupling, though beyond about 20 eV a real band often breaks up into satellites. Levels that DFT puts deeper than 40 eV only keep DFT's energies, and are marked so. A level's make-up is Löwdin's, in the free atoms' orbitals.", "dipole_and_polarisability": "ωB97M-V without its VV10 term, in PySCF, with all electrons in x2c-TZVPPall and diffuse functions. The polarisability is the electronic part alone, from the dipole in small static fields."}, "checks_against_measurements": ["On 1 measured peak cross section of a transition metal's compound, BEB on Hartree–Fock's levels is off by 0.30 Å² (2.0%), but that is too few to judge. BEB on G₀W₀'s levels is off by 9.7%.", "The rates, and the cross sections away from the peak, aren't checked.", "On 23 measured first photoelectron bands of transition metals' compounds (mostly closed shells), G₀W₀ is off by a mean of 0.25 eV (2.6%) and at most 0.7 eV, which passes the limit of 5% that was set beforehand. Their deeper levels aren't checked.", "On 16 measured polarisabilities (of hydrides, halides, three metallocenes and OsO4), ωB97M-V is off by a mean of 0.31 Å³ (3.6%), which passes the limit of 6% that was set beforehand, as do its trends. It had no case like this one, so this counts as unchecked."], "vertical_ionisation_energy_eV": {"ωB97M-V": 9.32, "PBE0-D3(BJ)": 8.83, "r²SCAN-D4": 8.47, "B2GP-PLYP-D3(BJ)": 9.03}, "Hartree–Fock_orbitals_[binding_eV,kinetic_eV,electrons]": [[10.1, 17.5, 2, "moved to the ionisation energy"], [11.6, 49.3, 8], [13.8, 35.0, 6], [14.0, 35.6, 2], [14.5, 40.1, 2], [14.6, 32.3, 4], [14.7, 27.6, 2], [16.1, 35.1, 4], [16.6, 35.7, 4], [17.6, 34.1, 4], [21.4, 41.0, 4], [25.4, 35.1, 4], [27.9, 41.8, 4], [35.2, 69.5, 4], [44.4, 56.7, 6], [71.9, 32.5, 2], [305.7, 436.0, 12], [558.4, 794.4, 4]], "BEB_cross_section_Å²": {"10 eV": 0.146, "12 eV": 0.689, "15 eV": 2.47, "20 eV": 7.19, "30 eV": 14.4, "50 eV": 20.6, "70 eV": 22.2, "100 eV": 21.9, "200 eV": 17.8, "500 eV": 10.6, "1000 eV": 6.46}, "its_peak": {"eV": 79, "Å²": 22.3}, "BEB_rate_coefficient_for_Maxwellian_electrons_m³_per_s": {"kT = 2 eV": {"value": 4.4e-16, "with_the_methods'_highest_and_lowest_ionisation_energies": [4.4e-16, 6.4e-16]}, "kT = 3 eV": {"value": 3.7e-15, "with_the_methods'_highest_and_lowest_ionisation_energies": [3.7e-15, 4.6e-15]}, "kT = 5 eV": {"value": 2.6e-14, "with_the_methods'_highest_and_lowest_ionisation_energies": [2.6e-14, 2.9e-14]}, "kT = 10 eV": {"value": 1.4e-13, "with_the_methods'_highest_and_lowest_ionisation_energies": [1.4e-13, 1.5e-13]}}, "on_G₀W₀'s_levels": {"G₀W₀_levels_[binding_eV,kinetic_eV,electrons,make-up]": [[9.3, 21.2, 2, "66% H 1s"], [10.3, 54.0, 4, "62% O 2p"], [10.5, 52.2, 4, "52% O 2p, 22% C 2p"], [12.9, 35.0, 6, "52% C 2p, 33% H 1s"], [13.1, 35.0, 2, "43% C 2p, 34% H 1s"], [13.5, 40.2, 4, "45% C 2p, 24% O 2p"], [13.9, 28.1, 4, "58% C 2p, 37% H 1s"], [14.8, 33.9, 4, "60% C 2p"], [15.4, 35.8, 4, "55% C 2p"], [16.2, 34.5, 4, "50% C 2p, 21% O 2p"], [19.2, 42.1, 4, "26% H 1s, 26% C 2s"], [22.5, 35.9, 4, "48% C 2s, 33% H 1s"], [24.3, 43.7, 4, "50% C 2s, 22% H 1s"], [29.8, 68.7, 4, "58% O 2s"], [38.8, 56.1, 6, "97% Sc 3p"], [61.6, 32.2, 2, "98% Sc 3s", "DFT's"], [279.8, 435.5, 12, "99% C 1s", "DFT's"], [522.2, 793.8, 4, "100% O 1s", "DFT's"]], "BEB_cross_section_Å²": {"10 eV": 0.139, "12 eV": 1.12, "15 eV": 3.58, "20 eV": 9.19, "30 eV": 17.2, "50 eV": 23.8, "70 eV": 25.3, "100 eV": 24.8, "200 eV": 19.9, "500 eV": 11.8, "1000 eV": 7.17}, "its_peak": {"eV": 76, "Å²": 25.4}, "BEB_rate_coefficient_for_Maxwellian_electrons_m³_per_s": {"kT = 2 eV": 6.2e-16, "kT = 3 eV": 5.1e-15, "kT = 5 eV": 3.3e-14, "kT = 10 eV": 1.7e-13}, "agreement": "Its first level, at 9.29 eV, is within 1% of ωB97M-V's vertical ionisation energy. Its peak is 14% above that on Hartree–Fock's levels, and its rate at kT = 3 eV is 36% above theirs."}, "in_ωB97M-V": {"dipole_moment_D": 3.05, "mean_polarisability_Å³": 18.5}, "atoms_in_ωB97X-D3(BJ)_Å": "Sc 0.000 0.000 0.000; H 1.706 0.594 -0.448; C -3.574 -0.842 -1.186; C -2.484 -0.241 -2.070; C -2.171 -1.118 -3.279; O -1.312 -0.037 -1.317; H -3.768 -0.195 -0.317; H -3.258 -1.832 -0.815; H -4.516 -0.966 -1.744; H -2.829 0.746 -2.434; H -3.062 -1.250 -3.913; H -1.373 -0.665 -3.886; H -1.832 -2.114 -2.948; C -0.378 -2.520 3.144; C -0.900 -1.105 2.909; C -2.423 -1.063 2.806; O -0.325 -0.577 1.738; H -0.687 -3.181 2.317; H 0.722 -2.519 3.196; H -0.771 -2.936 4.085; H -0.584 -0.469 3.758; H -2.895 -1.433 3.730; H -2.764 -1.689 1.965; H -2.769 -0.032 2.631", "run_times": ["ωB97X-D3(BJ) relaxations of a neutral species, with its vibrations, and its single points in four functionals and with spin–orbit coupling, and its ions at that structure, its Hartree–Fock orbitals and its dipole in small fields, in PySCF (24 atoms): 1,717 s on 8 vCPUs (Intel Xeon).", "ωB97X-D3(BJ) single points of a neutral and its cation, with the neutral's Hartree–Fock orbitals and G0W0 levels, in PySCF (24 atoms): 331 s on 8 vCPUs (AMD EPYC)."]}